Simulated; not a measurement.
{"formula": "K2VF5·H2O", "space_group": "C2/c", "property": "band gap and magnetic moments under pressure", "method": {"name": "r²SCAN+U (U = 1 eV on V), from cells of slightly less and more volume with the shape and atoms relaxed, at 0 K", "program": "dft", "known_error": "In our tests of r²SCAN on nine mostly stiff crystals without moments, the gap's dE/d ln V was on average 1.0 eV from the measured one and its dE/dP 7 meV per GPa, though a soft crystal's error per GPa can be many times that, and those tests say nothing of a magnet's slopes."}, "notes": ["The remaining notes are on the crystal's structure and ground state.", "In our tests on five chlorides and bromides, the gap in r²SCAN with a U was up to 1.5 eV too narrow. We have tested no fluoride, whose gap may be several eV too narrow.", "r²SCAN+U can choose the wrong magnetic order, or give one to a crystal that really has none."], "caution": "Some of these results are doubtful; see the notes after them.", "structure": {"cell": {"a": 9.617, "b": 7.991, "c": 7.845, "beta": 98.14}, "sites": [["K", "8f", 0.1994, 0.0047, 0.0367], ["V", "4e", 0, 0.2977, 0.25], ["O", "4e", 0, 0.5587, 0.25], ["H", "8f", 0.0297, 0.3729, 0.6574], ["F", "4e", 0, 0.0501, 0.25], ["F", "8f", 0.0807, 0.2958, 0.4893], ["F", "8f", 0.1846, 0.3036, 0.1865]], "relaxed_in": "r²SCAN+U (U = 1 eV on V)", "starting_structure": "a measured one from the Crystallography Open Database"}, "values": {"gap_slope_with_pressure_meV_per_GPa": -15.1, "gap_slope_with_log_volume_eV": 0.44, "least_direct_gap_slope_with_log_volume_eV": 0.44, "log_moment_slope_with_log_volume": 0.01, "hydrostatic_bulk_modulus_GPa": 28.9}, "ground_state": {"method": "r²SCAN+U", "program": "dft", "energy_above_hull_meV_per_atom": 0, "band_gap_eV": 1.83, "magnetic_order": "ferromagnetic", "kind_of_order_is_decided_in_this_method": false}, "notes_on_the_results": {"notes": ["With 2% less and more volume (steps of 0.02 in ln V), and the shape and atoms relaxed, in the same magnetic order, the pressure changes by +0.60 and −0.55 GPa, which is a bulk modulus of 28.9 GPa. Each 1% of volume changes a by 0.57%, b by 0.34% and c by 0.06%, and the angles too.", "The r²SCAN+U gap changes by −9 meV when squeezed and by +8 meV when stretched, so dE/d ln V is 0.44 eV and dE/dP is −15.1 meV per GPa.", "The gap stays direct, so the least direct gap has nearly the same slope.", "The integral of the spin density's size, which is 0.19 μB per atom, changes by −0.03% when squeezed and by +0.03% when stretched, so d ln m/d ln V is 0.01. The net moment doesn't change.", "Its elastic constants didn't settle whether the structure is mechanically stable, and these results are for it with its symmetry kept.", "A slope of under 1 eV in the volume is within the method's error, so even its sign is unsure.", "The remaining notes are on the crystal's structure and ground state.", "The magnetic order is undecided, since the lowest states are too close to rank with confidence."]}, "run_times": {"this_property": ["r²SCAN+U relaxation in a fixed cell, 9 runs (22 atoms, 147 k-points, spin-polarised): from 27 s (2 steps) to 66 s (5 steps) on 16 vCPUs (AMD EPYC), summing to 6.2 min.", "r²SCAN+U single point with band energies, 3 runs (22 atoms, 147 k-points, spin-polarised): from 16 s (bands at 44 k-points) to 21 s (bands at 60 k-points) on 16 vCPUs (AMD EPYC), summing to 56 s.", "Together these used 1.9 vCPU-hours."]}}